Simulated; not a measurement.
{"formula": "Hf2VPtN", "space_group": "P4/mmm", "property": "electric field gradients and quadrupole couplings", "method": {"name": "r²SCAN", "program": "dft", "known_error": "In our tests on 74 crystals, none a known magnet or with a U, 83 quadrupole couplings lay typically 10% from the measured ones, but small ones can be far off, and in four salts with nearly degenerate d orbitals Fe's Mössbauer splittings were mostly 1.6 to 3 times too large."}, "notes": ["The gradients are for atoms at rest. Vzz is the tensor's principal value of largest size. A coupling is the size of eQVzz/h, for the isotope's tabulated quadrupole moment Q (Stone, IAEA, INDC(NDS)-0833, 2021).", "Spin–orbit coupling is left out, which can move the gradients at and beside Hf and Pt. In our tests it moved some heavy elements' by next to nothing, and Bi's in Bi₂Se₃ by over half.", "The gradients are those of the magnetic state, whose order, uneven filling of the orbitals or slight distortion can give a site a gradient or an asymmetry that the structure's symmetry forbids. Where it makes a site's atoms differ, the largest is given. An NQR line leaves out the hyperfine field of that order, which would split it.", "The remaining notes are on the crystal's structure and ground state.", "r²SCAN can give a metal moments that are too large, or that the real one lacks, and can choose the wrong order."], "caution": "Some of these results are doubtful; see the notes after them.", "structure": {"cell": {"a": 4.391, "c": 3.937}, "sites": [["Hf", "2e", 0, 0.5, 0.5], ["V", "1a", 0, 0, 0], ["Pt", "1c", 0.5, 0.5, 0], ["N", "1b", 0, 0, 0.5]], "relaxed_in": "r²SCAN", "starting_structure": "a calculated one from the Alexandria database"}, "values": {"sites": {"Hf": {"Vzz_1e21_V_per_m2": -25.1, "asymmetry": 0.0, "isotope": "177Hf", "quadrupole_coupling_size_MHz": 2045, "highest_NQR_line_MHz": 438}, "V": {"Vzz_1e21_V_per_m2": -9.67, "asymmetry": 0.0, "Vzz_axis": "along c (towards a neighbouring N)", "isotope": "51V", "quadrupole_coupling_size_MHz": 12.2, "highest_NQR_line_MHz": 2.61}, "Pt": {"Vzz_1e21_V_per_m2": null}, "N": {"Vzz_1e21_V_per_m2": -0.68, "asymmetry": 0.0, "isotope": "14N", "quadrupole_coupling_size_MHz": 0.337, "highest_NQR_line_MHz": 0.253}}}, "ground_state": {"method": "r²SCAN", "program": "dft", "energy_above_hull_meV_per_atom": 53, "magnetic_order": "antiferromagnetic"}, "notes_on_the_results": {"notes": ["In 10²¹ V/m², Vzz comes out as +10.7 (asymmetry 0.00) at Pt. That isn't given as a value, since it's what is left of large parts that cancel, on which our codes have disagreed.", "By Löwdin's projections, V's d orbitals hold 3.84 electrons, and dxy + dx²−y² − (dxz + dyz)/2 − dz² is +0.05, with z along the axis of Vzz. These counts move charge from anions to cations, so they compare only between sites with like neighbours, and to about 0.03 electron. A positive imbalance makes Vzz more positive, but uneven p orbitals, which aren't counted, often outweigh it.", "At Hf and N, a coarser mesh of k-points may change the gradient by up to a quarter, or by 0.04 × 10²¹ V/m² where it is small.", "The remaining notes are on the crystal's structure and ground state.", "The ground state's bands, in r²SCAN, touch or overlap only slightly, and that functional can close a real gap."]}, "run_times": {"this_property": ["r²SCAN single point with electric field gradients, 2 runs (10 atoms, spin-polarised): 41 s (1,210 k-points) and 70 s (2,700 k-points) on 16 vCPUs (Intel Xeon).", "r²SCAN single point (10 atoms, 576 k-points, spin-polarised): 87 s on 4 vCPUs (Intel Xeon).", "Together these used 35 vCPU-minutes."]}}